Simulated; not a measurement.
{"formula": "CaAu8In3", "space_group": "R3m", "property": "electric field gradients and quadrupole couplings", "method": {"name": "r²SCAN", "program": "dft", "known_error": "These runs use's own PAW data, which differ from the ground state's."}, "notes": ["The gradients are for atoms at rest. Vzz is the tensor's principal value of largest size. A coupling is the size of eQVzz/h, for the isotope's tabulated quadrupole moment Q (Stone, IAEA, INDC(NDS)-0833, 2021). A site's number counts its element's sites in the structure's order.", "Spin–orbit coupling is left out, which can move the gradients at and beside Au and In. In our tests it moved some heavy elements' by next to nothing, and Bi's in Bi₂Se₃ by over half."], "caution": "Some of these results are doubtful; see the notes after them.", "values": {"sites": {"Ca": {"Vzz_1e21_V_per_m2": -0.37, "asymmetry": 0.0, "isotope": "43Ca", "quadrupole_coupling_size_MHz": 0.361, "highest_NQR_line_MHz": 0.077}, "Au1": {"Vzz_1e21_V_per_m2": -25.4, "asymmetry": 0.0, "Vzz_axis": "along c", "isotope": "197Au", "quadrupole_coupling_size_MHz": 336, "highest_NQR_line_MHz": 168}, "Au2": {"Vzz_1e21_V_per_m2": -27.4, "asymmetry": 0.0, "Vzz_axis": "along c", "isotope": "197Au", "quadrupole_coupling_size_MHz": 362, "highest_NQR_line_MHz": 181}, "Au3": {"Vzz_1e21_V_per_m2": -26.6, "asymmetry": 0.21, "Vzz_axis": "at 35° to its shortest bond (to Au)", "isotope": "197Au", "quadrupole_coupling_size_MHz": 352, "highest_NQR_line_MHz": 177}, "Au4": {"Vzz_1e21_V_per_m2": -26.2, "asymmetry": 0.06, "Vzz_axis": "at 33° to its shortest bond (to Au)", "isotope": "197Au", "quadrupole_coupling_size_MHz": 346, "highest_NQR_line_MHz": 173}, "In1": {"Vzz_1e21_V_per_m2": 4.13, "asymmetry": 0.0, "isotope": "115In", "quadrupole_coupling_size_MHz": 77.1, "highest_NQR_line_MHz": 12.9}, "In2": {"Vzz_1e21_V_per_m2": -0.36, "asymmetry": 0.0, "isotope": "115In", "quadrupole_coupling_size_MHz": 6.71, "highest_NQR_line_MHz": 1.12}, "In3": {"Vzz_1e21_V_per_m2": -4.34, "asymmetry": 0.0, "isotope": "115In", "quadrupole_coupling_size_MHz": 81.0, "highest_NQR_line_MHz": 13.5}}}, "structure": {"cell": {"a": 5.539, "c": 27.752}, "sites": [["Ca", "3a", 0, 0, 0], ["Au", "3a", 0, 0, 0.1879], ["Au", "3a", 0, 0, 0.6875], ["Au", "9b", 0.1657, 0.8343, 0.2724], ["Au", "9b", 0.1672, 0.8328, 0.7702], ["In", "3a", 0, 0, 0.3864], ["In", "3a", 0, 0, 0.5066], ["In", "3a", 0, 0, 0.8714]], "relaxed_in": "r²SCAN", "starting_structure": "a calculated one from the Alexandria database"}, "ground_state": {"method": "r²SCAN", "program": "dft", "energy_above_hull_meV_per_atom": 115, "magnetic_order": "none"}, "notes_on_the_results": {"notes": ["By Löwdin's projections in the DFT code, Au2's d orbitals hold 9.72 electrons, and dxy + dx²−y² − (dxz + dyz)/2 − dz² is +0.03, with z along the axis of Vzz; Au3's d orbitals hold 9.71 electrons, and dxy + dx²−y² − (dxz + dyz)/2 − dz² is +0.03, with z along the axis of Vzz; Au4's d orbitals hold 9.71 electrons, and dxy + dx²−y² − (dxz + dyz)/2 − dz² is +0.02, with z along the axis of Vzz. These counts move charge from anions to cations, so they compare only between sites with like neighbours, and to about 0.03 electron. A positive imbalance makes Vzz more positive, but uneven p orbitals, which aren't counted, often outweigh it.", "The gradient at Au1, Au2, Au3 and Au4 is less sure than the known error says. Those of linear gold(I) were 11 to 38% too small, and those of square-planar gold(III) up to 1.9 mm/s off, most of all where the measured one is near zero.", "At Ca, In1, In2 and In3, a coarser mesh of k-points may change the gradient by up to a quarter, or by 0.04 × 10²¹ V/m² where it is small."]}, "run_times": {"this_property": ["r²SCAN single point with electric field gradients (12 atoms, 864 k-points): 86 s on 4 vCPUs (Intel Xeon).", "r²SCAN single point with electric field gradients on a coarser k-mesh as a check (12 atoms, 392 k-points): 64 s on 4 vCPUs (Intel Xeon).", "r²SCAN single point (12 atoms, 392 k-points): 33 s on 4 vCPUs (AMD EPYC).", "Together these used 12 vCPU-minutes."]}}